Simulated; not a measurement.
{"formula": "BaV(BO3)2", "space_group": "R-3", "property": "effective masses", "method": {"name": "r²SCAN+U without spin–orbit coupling or phonons, as the bare bands' conductivity masses, averaged over each edge's carriers at 300 K", "program": "The DFT code and BoltzTraP2 26.3.1"}, "notes": ["A carrier's mass is the harmonic mean over directions.", "The distance to the next band is the least at one k-point, among the states within 0.1 eV of the edge.", "A density-of-states mass is that of one band with both spins which would hold as many carriers.", "The moments are held in their order, which a real crystal may have lost at 300 K. Another order, even of nearly the same energy, can halve or double a heavy mass.", "Values are capped at 50 mₑ. A heavier mass is only rough, and the interpolation's noise can make it far too light.", "These masses can depend strongly on the U, and with the same U two codes differed by a quarter in one of our tests. Real carriers in such a crystal may hop as small polarons, which are left out.", "Coordinates of k are in the reciprocal axes of the conventional cell.", "The remaining notes are on the crystal's structure and ground state.", "r²SCAN+U can choose the wrong magnetic order, or give one to a crystal that really has none.", "A U can give moments to a compound with one d electron that really has none, as it does the metal SrVO₃, and VO₂, whose ions really pair."], "caution": "Some of these results are doubtful; see the notes after them.", "structure": {"cell": {"a": 5.019, "c": 16.246}, "sites": [["Ba", "3a", 0, 0, 0], ["V", "3b", 0, 0, 0.5], ["B", "6c", 0, 0, 0.2321], ["O", "18f", 0.0218, 0.4733, 0.9029]], "relaxed_in": "r²SCAN+U (U = 1 eV on V)", "starting_structure": "a calculated one from the Alexandria database"}, "values": {"electron_mass_mₑ": 2.3, "electron_masses_by_direction_mₑ": {"in the ab plane": 1.9, "along c": 4.1}, "electron_density_of_states_mass_mₑ": 3.0, "effective_density_of_conduction_states_at_300_K_per_cm3": 1.3e+20, "conduction_bottom_at": "zone-boundary point k = (0, 0.5, 1)", "distance_to_the_next_conduction_band_of_its_spin_eV": 0.0, "distance_to_the_conduction_bottom_of_the_other_spin_eV": 0.88, "hole_mass_mₑ": 3.6, "hole_masses_by_direction_mₑ": {"in the ab plane": 2.4, "along c": "over 50"}, "hole_density_of_states_mass_mₑ": 6.8, "effective_density_of_valence_states_at_300_K_per_cm3": 4.4e+20, "valence_top_at": "near k = (0.3, 0.36, 0.08)", "distance_to_the_next_valence_band_of_its_spin_eV": 1.34, "distance_to_the_valence_top_of_the_other_spin_eV": 0.86}, "ground_state": {"method": "r²SCAN+U", "program": "dft", "energy_above_hull_meV_per_atom": 41, "magnetic_order": "ferromagnetic", "kind_of_order_is_decided_in_this_method": false}, "notes_on_the_results": {"notes": ["Holes, whose edge lies at a point near k = (0.3, 0.36, 0.08): 2.41 mₑ in the ab plane and 79 along c, with a harmonic mean of 3.56. Their density-of-states mass, that of one band with both spins which would hold as many carriers as all their valleys do, is 6.77 mₑ. At the edge's own wavevector, the next band of its spin lies 1.62 eV lower. Among the states within 0.1 eV of the edge, that vertical distance falls to about 1.34 eV. The other spin's edge lies about 0.86 eV lower.", "The gap of these bands, 1.07 eV, is well under HSE06's, 2.74, but HSE06 can overstate the gaps of such compounds, so either may be the nearer.", "The remaining notes are on the crystal's structure and ground state.", "The magnetic order is undecided, since the lowest states are too close to rank with confidence.", "The gap depends on the order: in r²SCAN+U and on the same k-points, another state, with opposed spins and no net moment, has a gap that is 0.09 eV wider."], "on_the_method": {"known_error": "We have no test on magnets or on bands as narrow as its holes', whose masses depend strongly on the functional and the U, and whose real carriers often hop as small polarons."}}, "run_times": {"this_property": ["r²SCAN+U single point with band energies, 6 runs (10 atoms, 8×8×8 k-mesh, spin-polarised): from 8 s (bands at 1 k-point) to 16 s (bands at 320 k-points) on 16 vCPUs (AMD EPYC), summing to 78 s.", "BoltzTraP2, band interpolation and Boltzmann transport (10 atoms, 3 bands, 424 irreducible k-points): 7 s on 4 vCPUs (Intel Xeon).", "Together these used 21 vCPU-minutes."]}}